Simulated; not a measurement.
{"formula": "C12H20", "space_group": "P-1", "property": "large polarons", "method": {"name": "r²SCAN+rVV10, by Fröhlich's model and Feynman's solution of it, from the band masses, the Born charges and the vibrations at Γ, with the response to a field in r²SCAN", "program": "dft", "known_error": "In our tests on six simple semiconductors and halides, the electrons' coupling lay within 20% of the value that follows from measurements in five (listed by Devreese, arXiv:cond-mat/0004497) and was half of it in CuCl (whose measured phonon we took from memory), and holes, edges of d or f bands and compounds of Pb, Bi or Po weren't tested."}, "notes": ["Masses are in electron masses, at the polar phonons' energy from each band edge, and α is the Fröhlich coupling. The model leaves out short-range forces, which can trap a carrier whatever its α.", "The remaining notes are on the crystal's structure and ground state.", "In a crystal of molecules, the gap in r²SCAN+rVV10 was typically 35 to 45% narrower than by G₀W₀ in our tests."], "values": {"electron_frohlich_coupling": 0.094, "electron_polaron_binding_meV": 8.0, "electron_polaron_mass_m_e": 0.86, "hole_frohlich_coupling": 0.187, "hole_polaron_binding_meV": null, "hole_polaron_mass_m_e": null, "mean_longitudinal_polar_phonon_meV": 90}, "structure": {"cell": {"a": 5.114, "b": 6.048, "c": 8.229, "alpha": 71.07, "beta": 76, "gamma": 74.88}, "sites": [["C", "2i", 0.0059, 0.416, 0.2872], ["C", "2i", 0.0316, 0.4493, 0.5807], ["C", "2i", 0.1486, 0.1876, 0.6514], ["C", "2i", 0.2583, 0.5427, 0.7848], ["C", "2i", 0.3673, 0.2779, 0.8599], ["C", "2i", 0.4134, 0.147, 0.7224], ["H", "2i", -0.0037, 0.1087, 0.76], ["H", "2i", 0.0794, 0.2255, 0.3393], ["H", "2i", 0.165, 0.4791, 0.1771], ["H", "2i", 0.1866, 0.0896, 0.5551], ["H", "2i", 0.2184, 0.6383, 0.8835], ["H", "2i", 0.2182, 0.2036, 0.9725], ["H", "2i", 0.4156, 0.6182, 0.6796], ["H", "2i", 0.426, 0.7875, 0.3849], ["H", "2i", 0.4421, 0.7502, 0.0912], ["H", "2i", 0.4864, 0.9559, 0.7763]], "relaxed_in": "r²SCAN+rVV10", "starting_structure": "a measured one from the Crystallography Open Database"}, "ground_state": {"method": "r²SCAN+rVV10", "program": "dft", "energy_above_hull_meV_per_atom": 68, "magnetic_order": "none"}, "notes_on_the_results": {"notes": ["ε∞ is 2.73 and ε₀ is 2.78, and 1/ε∞ − 1/ε₀, as a mean over directions, is 0.00634. The longitudinal polar modes that screen most lie between 14 and 377 meV. One mean stands for them only roughly.", "Electrons, at Γ: the conductivity mass is 0.85, and α uses ⟨√m⟩² = 0.92. Summed over the polar modes, α is 0.09, and with a mean phonon of 86 meV the length √(ħ/2mω) is 7.0 Å. The polaron is bound by 8.0 meV, and its mass is 0.86. By direction and band, the masses run from about 0.51 to 1.8 or more, so one mass stands for them only roughly.", "Holes, at Γ: the conductivity mass is 4.3, and α uses ⟨√m⟩² = 5.9. Summed over the polar modes, α is 0.19, and with a mean phonon of 99 meV the length √(ħ/2mω) is 2.5 Å. The polaron is bound by 18.6 meV, and its mass is 4.5. With the band's anisotropy, the coupling is taken to add to the polaron's mass as α = 0.30 would in a round band. By direction and band, the masses run from about 2.3 to 45 or more, so one mass stands for them only roughly. The polaron's binding and mass count as no value, and α is rough, since the length is too short for a model that treats the crystal as a continuum.", "The remaining notes are on the crystal's structure and ground state.", "Its volume ends 6% smaller than in the measured structure from which it began. The calculation leaves out thermal and zero-point expansion."]}, "run_times": {"this_property": ["r²SCAN+rVV10 finite-difference Γ-point phonons with their ground state (32 atoms, 48 k-points): 4.3 min on 16 vCPUs (Intel Xeon).", "r²SCAN DFPT permittivity and Born charges with their ground state (32 atoms, 48 k-points, further k-points of its own for the field's response): 7 s on 16 vCPUs (AMD EPYC).", "r²SCAN+rVV10 single point with band energies (32 atoms, 48 k-points, bands at 189 k-points): 6 s on 16 vCPUs (AMD EPYC).", "Together these used 72 vCPU-minutes."]}}